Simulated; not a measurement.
{"formula": "FeNi4Ir", "space_group": "Cmmm", "property": "magnetocrystalline anisotropy and orbital moments", "method": {"name": "r²SCAN with spin–orbit coupling, in the projected form, by second variation, summed by tetrahedra", "program": "dft", "known_error": "On 20 ferromagnetic metals in our tests, given their measured structures and orders, it had the measured easy direction for 16 and the anisotropy constant within a factor of two for 10, but another order can reverse its sign. r²SCAN has no unique form for spins that can tilt. On 60 random magnets with small cells, in the DFT code but with smearing, older PAW data and coarser k-meshes, the spin–orbit part in its multicollinear form, which we trust less, differed from the projected form's by a median of 21%, and had the other sign for 6. In the projected form, second variation came within 10% of self-consistent runs for 56 of the 58 of those that had both."}, "notes": ["The anisotropy field is 2K/M, the magnetic hardness is √(K/μ₀M²), and the bound on the energy product is for a coercivity as large as that field.", "With so heavy an element, second variation can be a third off a self-consistent result.", "The anisotropy is for 0 K, and includes the dipolar energy. We haven't tested the orbital moments against measurements.", "An element's sites are numbered as they come in the structure.", "The remaining notes are on the crystal's structure and ground state.", "r²SCAN puts the magnetic metals Cr, Fe and Co too low in energy beside many of their compounds, so one that has been made can seem unstable, most of all where that element is among its competing phases.", "r²SCAN can give a metal moments that are too large, or that the real one lacks, and can choose the wrong order."], "structure": {"cell": {"a": 3.593, "b": 10.696, "c": 3.593}, "sites": [["Fe", "2a", 0, 0, 0], ["Ni", "4i", 0, 0.3299, 0], ["Ni", "4j", 0, 0.1707, 0.5], ["Ir", "2c", 0.5, 0, 0.5]], "relaxed_in": "r²SCAN", "starting_structure": "a calculated one from the Alexandria database"}, "values": {"anisotropy_constant_MJ_per_m3": 2.64, "anisotropy_energy_meV_per_magnetic_atom": 0.23, "easy_axis": "a", "hard_axis": "b", "direction_is_clear_of_the_k_point_error": true, "anisotropy_field_T": 5.9, "magnetic_hardness_parameter": 1.62, "bound_on_the_energy_product_kJ_per_m3": 252, "spin_magnetisation_T": 1.13, "orbital_moments_μB": {"spins along a": {"Fe": 0.074, "Ni1": 0.029, "Ni2": 0.046, "Ir": 0.09}, "spins along c": {"Fe": 0.068, "Ni1": 0.05, "Ni2": 0.029, "Ir": 0.108}}}, "ground_state": {"method": "r²SCAN", "program": "dft", "energy_above_hull_meV_per_atom": 27, "magnetic_order": "ferromagnetic"}, "notes_on_the_results": {"notes": ["Spin–orbit coupling is added to the collinear state by second variation. In r²SCAN the spin moments within atomic spheres are Fe 3.17, Ni1 0.80, Ni2 0.81, Ir 0.66 μB. The magnetic atoms are taken to be those of Fe, Ni1 and Ni2.", "The easiest direction is a. Spins along c cost 0.228 meV per magnetic atom more, and along b, the hardest, 0.281. The barrier between the first two is K = 2.64 MJ/m³, to within about 0.11 from the k-points and how they are summed.", "In meV per magnetic atom, the energy along c less that along a is made of +0.210 from spin–orbit coupling in second variation with smearing, +0.018 from removing the smearing and +0.000 from the dipolar fields between the atoms (without a sample's shape). Half the change in each element's spin–orbit energy is Fe +0.002, Ni +0.039, Ir +0.195. That splits what two elements cause together equally between them, and would add up to the first part if second order were exact.", "Orbital moments are means over a site's atoms, projected on orthogonalised (Löwdin) atomic orbitals, in second variation, and positive where parallel to the atom's spin.", "The dipolar part is summed over the spin density of the run without spin–orbit coupling. It leaves out each atom's field on itself, taking an atom to be all the points that lie nearest to it.", "In its projected form, r²SCAN sees the spin density only along the direction that is being tested, so a tilt of the spins away from that direction has no exchange field.", "The finest k-mesh has 17,496 points. The directions' energies are summed on it by tetrahedra, which have no smearing but converge more slowly with the k-mesh. The density, the spin and orbital moments and the elements' shares have a Gaussian smearing of 0.1 eV. The PAW data and the cutoff, of 627 eV, are the defaults of the DFT code."]}, "run_times": {"this_property": ["r²SCAN single point (6 atoms, 648 k-points, spin-polarised): 23 s on 4 vCPUs (Intel Xeon).", "NumPy and SciPy, dipolar sum over the spin density: 3 s on 4 vCPUs (Intel Xeon).", "r²SCAN single point with force-theorem magnetic anisotropy, continued from the converged state, 2 runs (6 atoms, 648 k-points, spin-polarised): 3.5 min (5,184-point k-mesh for the non-self-consistent bands) and 11 min (17,496-point k-mesh for the non-self-consistent bands) on 4 vCPUs (Intel Xeon).", "Together these used 59 vCPU-minutes."]}}